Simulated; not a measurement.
{"formula": "Li2Sc(HPO4)(PO4)", "space_group": "P2_1", "property": "electric field gradients and quadrupole couplings", "method": {"name": "r²SCAN", "program": "dft", "known_error": "In our tests on 74 crystals, 83 quadrupole couplings of various elements lay typically 10% from the measured ones, and within 25% four times in five, though small ones can be far off."}, "notes": ["The gradients are for atoms at rest. Vzz is the tensor's principal value of largest size. A coupling is the size of eQVzz/h, for the isotope's tabulated quadrupole moment Q (Stone, IAEA, INDC(NDS)-0833, 2021). A site's number counts its element's sites in the structure's order.", "Our tests had no ²H. Where water or a CH₃, NH₃ or NH₄ group turns, a measured coupling is an average, and can be far smaller.", "The remaining notes are on the crystal's structure and ground state.", "The gap in r²SCAN is typically 20 to 30% too narrow, by our tests."], "caution": "Some of these results are doubtful; see the notes after them.", "values": {"sites": {"Li1": {"Vzz_1e21_V_per_m2": -0.142, "asymmetry": 0.54, "isotope": "7Li", "quadrupole_coupling_size_MHz": 0.138, "highest_NQR_line_MHz": 0.072}, "Li2": {"Vzz_1e21_V_per_m2": -0.101, "asymmetry": 0.26, "isotope": "7Li", "quadrupole_coupling_size_MHz": 0.098, "highest_NQR_line_MHz": 0.049}, "Sc": {"Vzz_1e21_V_per_m2": -1.97, "asymmetry": 0.97, "isotope": "45Sc", "quadrupole_coupling_size_MHz": 10.5, "highest_NQR_line_MHz": 2.02}, "H": {"Vzz_1e21_V_per_m2": 1.72, "asymmetry": 0.17, "isotope": "2H", "quadrupole_coupling_size_MHz": 0.119, "highest_NQR_line_MHz": 0.094}, "P1": {"Vzz_1e21_V_per_m2": -1.03, "asymmetry": 0.79}, "P2": {"Vzz_1e21_V_per_m2": 2.54, "asymmetry": 0.43}, "O1": {"Vzz_1e21_V_per_m2": 8.73, "asymmetry": 0.26, "isotope": "17O", "quadrupole_coupling_size_MHz": 5.4, "highest_NQR_line_MHz": 1.6}, "O2": {"Vzz_1e21_V_per_m2": 8.86, "asymmetry": 0.27, "isotope": "17O", "quadrupole_coupling_size_MHz": 5.48, "highest_NQR_line_MHz": 1.62}, "O3": {"Vzz_1e21_V_per_m2": 9.03, "asymmetry": 0.22, "isotope": "17O", "quadrupole_coupling_size_MHz": 5.59, "highest_NQR_line_MHz": 1.66}, "O4": {"Vzz_1e21_V_per_m2": 8.95, "asymmetry": 0.18, "isotope": "17O", "quadrupole_coupling_size_MHz": 5.54, "highest_NQR_line_MHz": 1.65}, "O5": {"Vzz_1e21_V_per_m2": 9.09, "asymmetry": 0.08, "isotope": "17O", "quadrupole_coupling_size_MHz": 5.63, "highest_NQR_line_MHz": 1.69}, "O6": {"Vzz_1e21_V_per_m2": 8.9, "asymmetry": 0.18, "isotope": "17O", "quadrupole_coupling_size_MHz": 5.51, "highest_NQR_line_MHz": 1.64}, "O7": {"Vzz_1e21_V_per_m2": 8.78, "asymmetry": 0.23, "isotope": "17O", "quadrupole_coupling_size_MHz": 5.43, "highest_NQR_line_MHz": 1.61}, "O8": {"Vzz_1e21_V_per_m2": 11.3, "asymmetry": 0.7, "isotope": "17O", "quadrupole_coupling_size_MHz": 7.02, "highest_NQR_line_MHz": 1.95}}}, "structure": {"cell": {"a": 4.855, "b": 8.186, "c": 7.674, "beta": 104.04}, "sites": [["Li", "2a", 0.1281, 0, 0.0918], ["Li", "2a", 0.3549, 0.7334, 0.4133], ["Sc", "2a", 0.2468, 0.3673, 0.2539], ["H", "2a", 0.2802, 0.3485, 0.762], ["P", "2a", 0.1145, 0.0173, 0.4758], ["P", "2a", 0.3894, 0.7108, 0.0182], ["O", "2a", 0.0021, 0.4262, 0.7013], ["O", "2a", 0.1102, 0.5434, 0.4158], ["O", "2a", 0.1531, 0.8245, 0.9187], ["O", "2a", 0.2369, 0.1826, 0.4352], ["O", "2a", 0.2639, 0.5497, 0.0632], ["O", "2a", 0.3555, 0.9113, 0.5887], ["O", "2a", 0.3843, 0.1875, 0.0867], ["O", "2a", 0.4816, 0.2961, 0.7953]], "relaxed_in": "r²SCAN", "starting_structure": "a calculated one from the Materials Project"}, "ground_state": {"method": "r²SCAN", "program": "dft", "energy_above_hull_meV_per_atom": 0, "magnetic_order": "none"}, "notes_on_the_results": {"notes": ["Where the asymmetry is near 1, Vzz's sign and axis say little."]}, "run_times": {"this_property": ["r²SCAN single point with electric field gradients (28 atoms, 144 k-points): 19 s on 16 vCPUs (Intel Xeon)."]}}